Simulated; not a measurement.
{"formula": "Ca2AgSb", "space_group": "P4/mmm", "property": "Bader charges", "method": {"name": "r²SCAN+rVV10, with Bader's analysis of the density", "program": "our DFT code", "known_error": "In our tests on over 100 crystals, our DFT code's and VASP's mean charges of an element differed by 0.01 e in the median, and by about 0.3 e at most, in perchlorates, where our DFT code's match a calculation with all the electrons."}, "notes": ["A Bader charge is not an oxidation state: in a salt it's usually smaller, and in an alloy it also counts how the atoms share the space.", "Our own script averages the atoms' charges, and gives any maximum of the density on a bond between two like atoms of a non-metal or metalloid to those atoms.", "Electrons between the atoms, as in an electride, count as an atom's unless the density has a maximum there.", "The values leave out spin–orbit coupling."], "values": {"mean_charges_e": {"Ca": 1.35, "Ag": -1.05, "Sb": -1.65}, "mean_basin_volumes_Å3": {"Ca": 14.8, "Ag": 33.0, "Sb": 41.8}}, "structure": {"cell": {"a": 5.091, "c": 4.028}, "sites": [["Ca", "2e", 0, 0.5, 0.5], ["Ag", "1a", 0, 0, 0], ["Sb", "1c", 0.5, 0.5, 0]], "relaxed_in": "r²SCAN+rVV10", "starting_structure": "a calculated one from the Alexandria database"}, "ground_state": {"method": "r²SCAN+rVV10", "program": "our DFT code", "energy_above_hull_meV_per_atom": 137, "magnetic_order": "none"}, "notes_on_the_results": {"notes": ["The remaining notes are on the crystal's structure and ground state.", "Another structure of this formula, one built by analogy with a form of Ca₂AuSb, in space group Fm-3m, lies 31 meV per atom below the crystal."]}, "run_times": {"this_property": ["Our DFT code, r²SCAN+rVV10 single point with Bader charges (4 atoms, 1,944 k-points): 26 s on 4 vCPUs (Intel Xeon)."]}}